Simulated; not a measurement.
{"formula": "CaCoHf2N4", "space_group": "Cmcm", "property": "effective masses", "method": {"name": "r²SCAN without spin–orbit coupling or phonons, as the bare bands' conductivity masses, averaged over each edge's carriers at 300 K", "program": "The DFT code and BoltzTraP2 26.3.1", "known_error": "We have no test on magnets, whose masses depend strongly on the functional."}, "notes": ["A carrier's mass is the harmonic mean over directions.", "The distance to the next band is the least at one k-point, among the states within 0.1 eV of the edge.", "The masses are averaged over magnetic domains.", "The moments are held in their order, which a real crystal may have lost at 300 K. Another order, even of nearly the same energy, can halve or double a heavy mass.", "The remaining notes are on the crystal's structure and ground state.", "r²SCAN can choose the wrong magnetic order, or give one to a crystal that really has none.", "r²SCAN puts the magnetic metals Cr, Fe and Co too low in energy beside many of their compounds, so this crystal's energy above the hull may be too high."], "caution": "Some of these results are doubtful; see the notes after them.", "values": {"electron_mass_mₑ": 1.1, "electron_masses_by_direction_mₑ": {"along a": 0.52, "along b": 1.8, "along c": 4.7}, "electron_density_of_states_mass_mₑ": 2.1, "effective_density_of_conduction_states_at_300_K_per_cm3": 7.4e+19, "distance_to_the_next_conduction_band_of_its_spin_eV": 0.0, "hole_mass_mₑ": 2.3, "hole_masses_by_direction_mₑ": {"along c": 1.6, "along a": 2.8, "along b": 3.0}, "hole_density_of_states_mass_mₑ": 3.0, "effective_density_of_valence_states_at_300_K_per_cm3": 1.3e+20, "distance_to_the_next_valence_band_of_its_spin_eV": 0.08}, "structure": {"cell": {"a": 3.224, "b": 10.875, "c": 11.134}, "sites": [["Ca", "4c", 0, 0.1049, 0.25], ["Co", "4c", 0, 0.8409, 0.25], ["Hf", "8f", 0, 0.3666, 0.051], ["N", "4a", 0, 0, 0], ["N", "4c", 0, 0.4373, 0.25], ["N", "8f", 0, 0.2616, 0.6088]], "relaxed_in": "r²SCAN", "starting_structure": "a calculated one from the Alexandria database"}, "ground_state": {"method": "r²SCAN", "program": "dft", "energy_above_hull_meV_per_atom": 53, "magnetic_order": "antiferromagnetic"}, "notes_on_the_results": {"notes": ["The gap of these bands, 0.42 eV, is well under HSE06's, 1.02, but HSE06 can overstate the gaps of such compounds, so either may be the nearer.", "The real crystal may be a metal, without these band edges.", "The magnetic cell is twice as large as the crystal's primitive cell. That folds the bands, so the next band can be the same one, brought from another wavevector.", "The remaining notes are on the crystal's structure and ground state.", "In its magnetic order, a distortion shifts atoms by up to 0.01 Å, which is averaged out in the structure that is given.", "Without a U, the gap in r²SCAN of a compound with moments on an open d shell can be several times too narrow."]}, "run_times": {"this_property": ["r²SCAN single point with band energies, 6 runs (32 atoms, 96 k-points, spin-polarised): from 1.9 min (bands at 79 k-points) to 7.1 min (bands at 320 k-points) on 16 vCPUs (Intel Xeon), summing to 25 min.", "BoltzTraP2, band interpolation and Boltzmann transport (32 atoms, 14 bands, 641 irreducible k-points): 25 s on 4 vCPUs (AMD EPYC).", "Together these used 6.8 vCPU-hours."]}}